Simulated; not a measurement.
{"film": "amorphous Si₄O₅N₂", "gas": "HCl", "method": "Plane-wave PAW DFT in VASP 6.6.1, at Γ, in fixed periodic cells with one neutral molecule or atom of the gas. The learned potential PET-MAD-S 1.6, with D3, proposed the sites and paths, and chose the optimiser's steps. Any structure here was then relaxed on r²SCAN+rVV10's own forces, with a cutoff of 400 eV and VASP's standard PAW datasets for most non-metals. Those settings also gave the vibrations, and leave multiple bonds such as N₂'s about 1% too long. Energies are single points at those structures, with more accurate datasets and a cutoff of 600 eV, in r²SCAN+rVV10, rev-vdW-DF2, PBE0-D3(BJ) and r²SCAN. The last lacks long-range dispersion, and any of them may prefer another site or path than the first's. Spin is assumed to be absent. Energies have no zero-point or thermal term, unless they say so.", "cells": "The film is modelled by 6 periodic cells, with no surface, which were chosen from 32 for a low energy, a wide gap and few dangling bonds. First learned NEP potentials quenched them from the melt at a median of about 4 K/ps and a chosen density, with springs against gas molecules, and the learned PET-MAD-S 1.6 annealed those. r²SCAN, in an earlier build of our DFT code, then aged each by keeping whichever of over 100 local disturbances lowered it, and r²SCAN+rVV10 relaxed it to zero stress. This case tried 5 of them, with their atoms relaxed again in VASP.", "check_against_measurements": "This case has no verdict of its own. r²SCAN+rVV10's medians, with zero-point energy, were compared with measurements by marks that were set beforehand. Plain, melt-quenched amorphous SiO₂ passes, against silica glass. For He, Ne, H₂, O₂, Ar and N₂ the barriers to diffusion are off by 0.11 eV (14%) on average, and the permeabilities, at 200 to 1,000 °C, by a factor of 5. With Kr too, the permeabilities' activation energies are off by 0.16 eV (19%). Ar's barriers are too high, and O₂'s and N₂'s too low. SiO₂ of ordinary density that was built by bond switching is too open: its permeabilities are about 30 times too high, and their activation energies just miss their mark of 25%. A looser set of four barriers to diffusion, whose real films may differ from these cells, is off by 44%, and misses its mark of 35%. He's in amorphous ZrSiO₄ is within 1%, and water's is too low by under 10% in SiO₂ and by about a quarter in porous SiCOH, but H₂'s in hydrogenated carbon is six times too high. Against membranes that probably have pores or defects, with no mark, the activation energies of He and H₂ in SiC:H are six to eight times too high, and in the most methylated SiCOH, He's is about 20% too high and CO₂'s a third of the measured one. So a deposited film may pass a gas far more easily than these cells do.", "known_errors": "These are of the barrier to permeation in r²SCAN+rVV10, with percentages of the values' mean size. A case's cells scatter by 0.42 eV (37%) on average, as a standard deviation, so a median of five is itself rough. In cells of 22 films, nearly all of light elements, eight k-points or single points in a second code (our DFT code) each moved it by under 0.01 eV (under 1%) on average. Relaxing at the final settings moved it by 0.02 eV (1%), mostly through one cell that fell by a fifth. In the learned potential, eight copies of the cell with one molecule lowered it by 0.04 eV (3%) on average, and by up to 0.12 eV, in the 20 that converged. A harder search from another seed gave the same value, to 0.03 eV, in 24 of 28 cells, a lower one in two, a higher one in one, and no path in one. ", "film_alone": {"atoms_in_a_cell": {"N": 20, "O": 50, "Si": 40}, "density_g_per_cm3": 2.5, "median_gap_at_Γ_eV": {"r²SCAN+rVV10": 4.25, "rev-vdW-DF2": 3.69, "PBE0-D3(BJ)": 6.07, "r²SCAN": 4.33}}, "definitions": "A cell's path is the lowest that was found on which the gas can go on without end, in any one direction, through the periodic film. A window is a narrow place between two voids, and a top is a maximum of the energy along a path. The barrier to permeation is the highest top's energy minus the free gas's, and is negative where the whole path lies below that. The barrier to diffusion is that top's energy minus the cell's lowest site's, for a gas that has come to equilibrium among the sites. The gas has to stay whole, with no new covalent bond, though it may bind to a metal's ion, and H₂O, NH₃, HF and H₂ to any cation. Nothing here includes pinholes, cracks, grain boundaries, pores wider than a cell or transport after a reaction, any of which can carry far more in a real film. The potential searched the windows, dropping any hop in which the gas reacts, and it alone shows that a path joins up. DFT converged those of its tops that could be the highest, and their rivals, and then relaxed to both sides of the highest. A ring is a loop of the film's bonds at that top. The gas is followed in straight lines from the top to the minima on both sides, and may cross the smallest ring well before or after the top, which counts only if that ring is still whole. A larger ring is also named if one was found around the gas at the top. A top's lowest vibration is taken for the one along the path, and is left out. The gas's vibrations are harmonic, with the film held. One whose force constant is negative or under 0.05 eV/Å² is listed as soft, and is raised to that wherever it's used. The film's strain energy is that of its atoms as they stand, with the gas taken away, minus the relaxed film's. Two of the film's atoms count as bonded up to 0.33 Å beyond their covalent radii's sum, but not a metal to a metal, Si or Ge, nor two cations that only share an edge. A bond is listed as broken or made only if their distance also changes by more than 0.5 Å.", "cells_with_a_value": 5, "doubts": ["Some of these results are doubtful; see the notes after them."], "median_barrier_to_permeation_eV": {"r²SCAN+rVV10": 2.73, "rev-vdW-DF2": 2.69, "PBE0-D3(BJ)": 2.68, "r²SCAN": 3.07}, "methods_with_dispersion_agree_on_that": {"on_the_sign": true, "spread_eV": 0.05, "as_a_percent_of_r²SCAN+rVV10's": 2}, "median_barrier_to_diffusion_eV": {"r²SCAN+rVV10": 2.94, "rev-vdW-DF2": 2.8, "PBE0-D3(BJ)": 2.86, "r²SCAN": 2.96}, "r²SCAN+rVV10's_medians_with_the_gas's_zero-point_energy_eV": {"permeation": 2.81, "diffusion": 2.96}, "rough_permeability": {"about": "By transition-state theory at each cell's highest top alone: (kT/h) × (q_top/q_gas) × exp(−E/kT) × L²/(3V) ÷ RT. E is the barrier to permeation with no zero-point energy, L the path's repeat and V the cell's volume. q_top is the partition function of the gas's vibrations there, less the lowest, and q_gas the free ideal gas's in a unit volume, both from the bottoms of their wells. Every method takes r²SCAN+rVV10's vibrations. For a dilute gas, the flux through a film is this times the difference in pressure, divided by the thickness. It leaves out other paths and tops, tunnelling, the film's own motion and any change in the film on heating. It's therefore uncertain by a power of ten at best, and by many where the barrier is high, the film is cold or the cells differ.", "median_log10_of_mol_per_m_s_Pa": {"25 °C": {"r²SCAN+rVV10": -63.0, "rev-vdW-DF2": -62.3, "PBE0-D3(BJ)": -62.1, "r²SCAN": -68.6}, "200 °C": {"r²SCAN+rVV10": -45.6, "rev-vdW-DF2": -45.1, "PBE0-D3(BJ)": -45.0, "r²SCAN": -49.1}, "400 °C": {"r²SCAN+rVV10": -36.7, "rev-vdW-DF2": -36.4, "PBE0-D3(BJ)": -36.3, "r²SCAN": -39.2}, "900 °C": {"r²SCAN+rVV10": -27.7, "rev-vdW-DF2": -27.5, "PBE0-D3(BJ)": -27.4, "r²SCAN": -29.1}}, "r²SCAN+rVV10's_in_each_cell": {"25 °C": [-55.7, -63.0, -65.0, -65.4, -39.1], "200 °C": [-40.7, -45.6, -46.8, -47.1, -30.5], "400 °C": [-33.0, -36.7, -37.6, -37.8, -26.1], "900 °C": [-25.2, -27.7, -28.1, -28.3, -21.6]}}, "by_cell": {"cell 1": {"search": "The potential tried 71 windows and relaxed 26 hops among 54 sites, in 18,560 force calls. The path repeats after 19.6 Å. DFT was run at 1 of its 8 tops, and at 2 of rival paths.", "highest_top": {"energy_above_the_free_gas_eV": {"r²SCAN+rVV10": 2.34, "rev-vdW-DF2": 2.27, "PBE0-D3(BJ)": 2.34, "r²SCAN": 2.67}, "r²SCAN+rVV10": {"it_is": "a converged saddle", "zero-point_energy_above_the_free_gas's_eV": 0.08, "gas's_wavenumbers_per_cm": [240, 290, 340, 430, 2900], "gas's_bonds_Å": [1.28], "nearest_contacts_Å": "H···O 2.25, Cl···O 2.56, H···O 2.60, Cl···O 2.61, Cl···Si 2.67, H···O 2.76", "gas's_Bader_charge": 0.02, "from_its_centre_to_the_untouched_film's_nearest_atom_Å": 1.93, "film's_largest_move_Å": "O 0.67", "film's_strain_energy_eV": 1.05, "film's_bonds_changed": "none", "gas's_atoms_from_its_centre_Å": "Cl 0.01 -0.02 -0.02; H -0.39 0.83 0.85", "film's_atoms_within_4_Å_of_that_centre": "O 1.06 0.87 -2.18; O 1.78 -0.57 1.82; O -0.99 -0.69 2.39; Si -0.51 1.23 -2.32; O -2.71 -0.48 0.14; O -1.25 2.18 -1.20; Si 0.52 -1.36 2.47; O 2.89 -0.51 -0.55; N -1.62 -0.12 -2.52; Si -2.35 -1.18 1.58; Si 2.59 0.72 -1.62; Si -2.98 -0.23 -1.46; O 0.49 -2.80 1.74; Si 3.20 -0.53 1.06; N -2.13 -2.85 1.29; N 3.11 2.16 -0.84"}}, "barrier_to_diffusion_eV": {"r²SCAN+rVV10": 2.81, "rev-vdW-DF2": 2.71, "PBE0-D3(BJ)": 2.81, "r²SCAN": 2.87}, "the_step_across_that_top_in_r²SCAN+rVV10": {"gas's_move_Å": 6.8, "film's_largest_move_Å": 0.2, "smallest_ring_found_that_the_gas_passes_through": "Si₆NO₅", "top_above_the_minima_on_its_two_sides,_at_the_relaxations'_settings_eV": [2.12, 2.81]}}, "cell 2": {"search": "The potential tried 74 windows and relaxed 71 hops among 53 sites, in 41,104 force calls. The path repeats after 10.8 Å. DFT was run at 1 of its 10 tops, and at 15 of rival paths.", "highest_top": {"energy_above_the_free_gas_eV": {"r²SCAN+rVV10": 2.73, "rev-vdW-DF2": 2.69, "PBE0-D3(BJ)": 2.68, "r²SCAN": 3.07}, "r²SCAN+rVV10": {"it_is": "the highest of a few structures that were relaxed across the path, as no saddle converged near the proposed one", "zero-point_energy_above_the_free_gas's_eV": 0.08, "gas's_wavenumbers_per_cm": [220, 310, 500, 790, 2420], "gas's_bonds_Å": [1.313], "nearest_contacts_Å": "H···O 1.55, H···Si 2.35, Cl···N 2.53, Cl···O 2.60, Cl···Si 2.70, H···O 2.70", "gas's_Bader_charge": -0.05, "from_its_centre_to_the_untouched_film's_nearest_atom_Å": 2.14, "film's_largest_move_Å": "O 0.46", "film's_strain_energy_eV": 1.26, "film's_bonds_changed": "none", "gas's_atoms_from_its_centre_Å": "Cl 0.00 -0.03 -0.02; H 0.07 0.98 0.81", "film's_atoms_within_4_Å_of_that_centre": "N 0.38 -1.82 -1.77; O 2.58 0.20 0.23; O -0.70 2.30 1.07; O -2.53 0.26 0.89; Si 1.07 -2.49 -0.29; Si -2.10 1.76 0.38; O 1.67 -1.91 1.16; O -1.86 1.75 -1.23; Si 2.53 -0.62 1.65; Si -1.88 0.65 -2.43; N -2.41 -1.00 -2.03; N -0.37 0.60 -3.25; Si 0.50 -0.92 -3.28; Si -1.24 -2.24 -2.33; O -0.02 -3.60 0.13; O -0.44 -0.47 3.56; N 2.14 0.35 3.06; Si -3.31 -1.10 1.39; Si 3.57 1.42 -0.13; Si -0.27 3.21 2.36"}}, "barrier_to_diffusion_eV": {"r²SCAN+rVV10": 2.94, "rev-vdW-DF2": 2.8, "PBE0-D3(BJ)": 2.86, "r²SCAN": 2.96}, "the_step_across_that_top_in_r²SCAN+rVV10": {"gas's_move_Å": 4.1, "film's_largest_move_Å": 0.7, "smallest_ring_found_that_the_gas_passes_through": "Si₇N₃O₄", "top_above_the_minima_on_its_two_sides,_at_the_relaxations'_settings_eV": [0.66, 2.25]}}, "cell 3": {"search": "The potential tried 72 windows and relaxed 40 hops among 55 sites, in 25,137 force calls. The path repeats after 11.6 Å. DFT was run at 1 of its 11 tops, and at 2 of rival paths.", "highest_top": {"energy_above_the_free_gas_eV": {"r²SCAN+rVV10": 2.83, "rev-vdW-DF2": 2.82, "PBE0-D3(BJ)": 2.79, "r²SCAN": 3.16}, "r²SCAN+rVV10": {"it_is": "a converged saddle", "zero-point_energy_above_the_free_gas's_eV": 0.1, "gas's_wavenumbers_per_cm": [230, 310, 470, 690, 2860], "gas's_bonds_Å": [1.283], "nearest_contacts_Å": "H···O 2.05, Cl···O 2.42, H···O 2.43, H···O 2.62, H···Si 2.63, H···O 2.65", "gas's_Bader_charge": -0.01, "from_its_centre_to_the_untouched_film's_nearest_atom_Å": 2.02, "film's_largest_move_Å": "O 0.55", "film's_strain_energy_eV": 1.26, "film's_bonds_changed": "none", "gas's_atoms_from_its_centre_Å": "Cl -0.03 0.02 -0.01; H 1.02 -0.59 0.41", "film's_atoms_within_4_Å_of_that_centre": "O -2.12 0.46 -1.15; O 1.71 1.72 0.79; O -1.23 -2.29 0.58; O 1.98 0.58 -1.72; O -0.90 -1.75 -2.07; O 1.47 -0.51 2.41; O -1.26 -0.59 2.55; Si -0.58 -2.75 -0.81; Si -1.60 -0.33 -2.48; Si 2.31 1.81 -0.70; Si 1.92 1.08 2.24; Si -2.24 -1.57 1.63; O 1.04 -3.05 -0.56; Si 0.14 -1.13 3.20; N -0.49 0.67 -3.30; Si 1.24 0.57 -3.17; Si -3.44 0.42 -0.24; O 0.89 1.86 3.19; N -3.60 -0.99 0.74; O -3.38 1.66 0.80; N 1.61 3.25 -1.33"}}, "barrier_to_diffusion_eV": {"r²SCAN+rVV10": 3.32, "rev-vdW-DF2": 3.26, "PBE0-D3(BJ)": 3.27, "r²SCAN": 3.35}, "the_step_across_that_top_in_r²SCAN+rVV10": {"gas's_move_Å": 7.2, "film's_largest_move_Å": 0.3, "smallest_ring_found_that_the_gas_passes_through": "Si₇NO₆", "top_above_the_minima_on_its_two_sides,_at_the_relaxations'_settings_eV": [2.6, 2.96]}}, "cell 4": {"search": "The potential tried 71 windows and relaxed 20 hops among 39 sites, in 19,430 force calls. The path repeats after 11.6 Å. DFT was run at 2 of its 8 tops, and at 0 of rival paths.", "highest_top": {"energy_above_the_free_gas_eV": {"r²SCAN+rVV10": 2.85, "rev-vdW-DF2": 3.03, "PBE0-D3(BJ)": 2.74, "r²SCAN": 3.15}, "r²SCAN+rVV10": {"it_is": "a converged saddle", "zero-point_energy_above_the_free_gas's_eV": 0.11, "gas's_wavenumbers_per_cm": [270, 300, 480, 840, 2840], "gas's_bonds_Å": [1.283], "nearest_contacts_Å": "H···O 2.03, H···O 2.20, Cl···O 2.36, H···O 2.49, H···Si 2.55, H···Si 2.62", "gas's_Bader_charge": 0.0, "from_its_centre_to_the_untouched_film's_nearest_atom_Å": 1.86, "film's_largest_move_Å": "O 0.72", "film's_strain_energy_eV": 1.68, "film's_bonds_changed": "none", "gas's_atoms_from_its_centre_Å": "Cl -0.01 0.03 0.02; H 0.39 -1.04 -0.57", "film's_atoms_within_4_Å_of_that_centre": "O -0.60 1.90 1.34; O 0.70 0.13 -2.41; O 0.56 -2.25 1.06; Si -0.68 1.05 -2.35; Si 0.88 -1.22 2.29; N -1.14 2.39 -1.35; O 2.20 -0.31 2.05; O -2.09 -2.20 0.30; Si -1.69 2.61 0.33; N -0.52 -0.39 3.07; O -1.99 0.09 -2.50; Si -0.70 -3.09 0.48; Si -0.67 1.33 2.90; Si 1.66 -1.07 -2.86; O 2.15 -2.29 -1.82; N -0.26 -3.66 -1.08; O -3.13 2.16 1.00"}}, "barrier_to_diffusion_eV": {"r²SCAN+rVV10": 3.14, "rev-vdW-DF2": 3.24, "PBE0-D3(BJ)": 3.01, "r²SCAN": 3.12}, "the_step_across_that_top_in_r²SCAN+rVV10": {"gas's_move_Å": 5.0, "film's_largest_move_Å": 0.4, "smallest_ring_found_that_the_gas_passes_through": "Si₈N₄O₄", "top_above_the_minima_on_its_two_sides,_at_the_relaxations'_settings_eV": [3.16, 1.82]}}, "cell 5": {"search": "The potential tried 72 windows and relaxed 27 hops among 48 sites, in 21,834 force calls. The path repeats after 11.4 Å. DFT was run at 1 of its 6 tops, and at 2 of rival paths.", "highest_top": {"energy_above_the_free_gas_eV": {"r²SCAN+rVV10": 1.32, "rev-vdW-DF2": 1.44, "PBE0-D3(BJ)": 1.24, "r²SCAN": 1.63}, "r²SCAN+rVV10": {"it_is": "the highest of a few structures that were relaxed across the path, as no saddle converged near the proposed one", "zero-point_energy_above_the_free_gas's_eV": 0.08, "gas's_wavenumbers_per_cm": [230, 300, 540, 860, 2310], "gas's_bonds_Å": [1.322], "nearest_contacts_Å": "H···O 1.62, H···Si 2.46, H···O 2.48, Cl···Si 2.53, Cl···O 2.73, Cl···O 2.77", "gas's_Bader_charge": -0.03, "from_its_centre_to_the_untouched_film's_nearest_atom_Å": 2.23, "film's_largest_move_Å": "O 0.42", "film's_strain_energy_eV": 0.69, "film's_bonds_changed": "none", "gas's_atoms_from_its_centre_Å": "Cl -0.02 -0.02 0.02; H 0.53 0.81 -0.85", "film's_atoms_within_4_Å_of_that_centre": "Si -0.74 1.32 2.04; O 0.04 -1.08 -2.38; O -1.32 -0.17 2.42; O 0.84 1.33 2.28; O 0.59 2.15 -1.76; N -1.18 2.48 0.75; Si 0.41 -2.41 -1.56; O -0.91 -2.71 -0.65; N 1.73 -2.39 -0.46; N 0.80 -2.00 2.18; Si -0.50 3.04 -0.76; Si -0.64 -1.57 2.96; Si 1.30 -3.10 1.01; Si -0.88 -0.30 -3.49; Si 2.28 1.10 2.88"}}, "barrier_to_diffusion_eV": {"r²SCAN+rVV10": 1.54, "rev-vdW-DF2": 1.56, "PBE0-D3(BJ)": 1.45, "r²SCAN": 1.54}, "the_step_across_that_top_in_r²SCAN+rVV10": {"gas's_move_Å": 6.9, "film's_largest_move_Å": 0.3, "smallest_ring_found_that_the_gas_passes_through": "Si₇N₃O₄", "top_above_the_minima_on_its_two_sides,_at_the_relaxations'_settings_eV": [1.37, 1.0]}}}, "notes_on_the_results": {"doubts": ["The gas broke up or bonded to the film in 83 of the learned potential's 1082 relaxations to a site, and in r²SCAN+rVV10's runs at 1 of 44 sites and tops. Those runs are left out. Many starts force it into tight places, so that share isn't a likelihood. Such a reaction could hold it more tightly, or carry it through in another form. A path also has to go round any hop in which it reacts, which can make the barrier far higher.", "The search in cell 2 stopped at its limit, so a lower path is more likely to have been missed there."]}, "run_times": ["r²SCAN+rVV10 relaxation and vibrations of the free gas, in VASP (2 atoms): 303 s on 16 vCPUs (Intel Xeon).", "single points in r²SCAN+rVV10, then rev-vdW-DF2, then r²SCAN, then PBE0-D3(BJ), in VASP, 16 runs (2 to 112 atoms): 176 to 1,670 s each on 16 vCPUs (AMD EPYC, Intel Xeon).", "r²SCAN+rVV10 relaxation of the film alone, in VASP, 10 runs (110 atoms): 214 to 419 s each on 16 vCPUs (AMD EPYC, Intel Xeon).", "the search for sites and paths with the learned potential PET-MAD-S 1.6, 5 runs (112 atoms): 2,165 to 6,707 s each on 16 vCPUs (AMD EPYC, Intel Xeon).", "r²SCAN+rVV10 relaxation of the gas at a site, in VASP, 17 runs (112 atoms): 148 to 616 s each on 16 vCPUs (AMD EPYC, Intel Xeon).", "r²SCAN+rVV10 search for the saddle at a top, in VASP, 27 runs (112 atoms): 305 to 2,061 s each on 16 vCPUs (AMD EPYC, Intel Xeon).", "r²SCAN+rVV10 relaxations from both sides of the highest top, in VASP, 5 runs (112 atoms): 1,318 to 2,609 s each on 16 vCPUs (AMD EPYC, Intel Xeon).", "single points in r²SCAN+rVV10, in VASP, 10 runs (110 atoms): 224 to 356 s each on 16 vCPUs (AMD EPYC, Intel Xeon).", "r²SCAN+rVV10 vibrations of the gas in the held film, in VASP, 10 runs (112 atoms): 584 to 1,042 s each on 16 vCPUs (AMD EPYC, Intel Xeon)."]}